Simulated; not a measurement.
{"formula": "Co2RhPd", "space_group": "P4/mmm", "property": "orbital make-up of the electronic states", "method": {"name": "r²SCAN, with Löwdin's projections of the states", "program": "our DFT code", "known_error": "In our tests on 61 crystals, our DFT code and VASP agreed within 0.05 eV on a centre and 1 point on a share nine times in ten, but another choice of orbitals often changes a share by 10 to 60% of itself, and typically moves a centre by 0.1 eV, or by 0.3 for an early metal's d and 0.7 for a metal's p."}, "notes": ["Our DFT code projects the states on free atoms' orbitals, made orthogonal by Löwdin's method, and our own script averages over energy, so counts and shares are approximate.", "A shell's centre is the mean energy of the middle 80% of its filled states, over all its element's atoms, and its marks are the means around their 10% and 90% points. Its count includes its share of the bonds, so a formally empty shell has one too.", "Energies are from the Fermi level, and states are counted down to −12 eV. A shell may have gaps between its marks, so its centre is a mean and needn't be a level. Weight in a distant band can pull a mark far out, and the centre too.", "Densities of states are of both spins, and are converged to about 5%, except beside narrow peaks and in dips. Those at the Fermi level are averaged over about 0.1 eV, so beside a steep edge they take in its tail.", "The rest of the states lies in shells that aren't named, such as most elements' outer s, or in no orbital, as between the atoms. Most metals' empty p shells aren't projected on, so their neighbours' counts and shares take in part of that weight.", "The remaining notes are on the crystal's structure and ground state.", "r²SCAN puts the magnetic metals Cr, Fe and Co too low in energy beside many of their compounds, so one that has been made can seem unstable, most of all where that element is among its competing phases.", "r²SCAN can give a metal moments that are too large, or that the real one lacks, and can choose the wrong order."], "caution": "The crystal's structure or ground state is in some doubt; see the notes after the results.", "values": {"filled_shells": {"Co 3d": {"electrons_per_atom": 7.6, "centre_eV": -2.94, "lower_mark_eV": -5.0, "upper_mark_eV": -0.8}, "Rh 4d": {"electrons_per_atom": 8.3, "centre_eV": -3.02, "lower_mark_eV": -5.4, "upper_mark_eV": -0.9}, "Pd 4d": {"electrons_per_atom": 9.3, "centre_eV": -3.4, "lower_mark_eV": -5.4, "upper_mark_eV": -1.3}}, "states_at_the_fermi_level_per_eV_per_atom": 0.73, "mean_states_per_eV_per_atom_in_ranges_from_the_fermi_level": {"−1.5 to 0 eV": 1.17, "−0.3 to 0 eV": 0.7, "0 to 0.3 eV": 0.78, "0 to 1.5 eV": 0.99}, "shares_at_the_fermi_level_percent": {"Co 3d": 58, "Rh 4d": 17, "Pd 4d": 12, "the rest": 13}, "states_at_the_fermi_level_per_eV_per_atom_of_its_element": {"Co 3d": 0.85, "Rh 4d": 0.51, "Pd 4d": 0.35}}, "structure": {"cell": {"a": 2.685, "c": 7.217}, "sites": [["Co", "2g", 0, 0, 0.2437], ["Rh", "1c", 0.5, 0.5, 0], ["Pd", "1d", 0.5, 0.5, 0.5]], "relaxed_in": "r²SCAN", "starting_structure": "a calculated one from the Alexandria database"}, "ground_state": {"method": "r²SCAN", "program": "our DFT code", "energy_above_hull_meV_per_atom": 49, "magnetic_order": "ferromagnetic"}, "notes_on_the_results": {"notes": ["Within 1.5 eV of the Fermi level the density of states, per eV and atom and averaged over about 0.1 eV, is highest (1.93) at −1.00 eV. Within 1.5 eV of the Fermi level it is lowest (0.69) at −0.20 eV.", "The remaining notes are on the crystal's structure and ground state.", "The ground state leaves out spin–orbit coupling, which is strong on Rh, and can change or remove the moments, and with them the order and any gap."]}, "run_times": {"this_property": ["Our DFT code, r²SCAN single point with density of states (4 atoms, 845 k-points, 5,184-point k-mesh for the density of states, spin-polarised): 31 s on 4 vCPUs (AMD EPYC)."]}}